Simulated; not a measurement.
{"formula": "Li3Pt2Si", "space_group": "I4_1/amd", "property": "electric field gradients and quadrupole couplings", "method": {"name": "r²SCAN", "program": "dft", "known_error": "These runs use's own PAW data, which differ from the ground state's."}, "notes": ["The gradients are for atoms at rest. Vzz is the tensor's principal value of largest size. A coupling is the size of eQVzz/h, for the isotope's tabulated quadrupole moment Q (Stone, IAEA, INDC(NDS)-0833, 2021). A site's number counts its element's sites in the structure's order.", "Spin–orbit coupling is left out, which can move the gradients at and beside Pt. In our tests it moved some heavy elements' by next to nothing, and Bi's in Bi₂Se₃ by over half.", "We haven't compared a gradient at Pt with measurement, so the known error doesn't cover it."], "caution": "Some of these results are doubtful; see the notes after them.", "structure": {"origin_choice": 2, "cell": {"a": 4.039, "c": 19.125}, "sites": [["Li", "4a", 0, 0.75, 0.125], ["Li", "8e", 0, 0.25, 0.0417], ["Pt", "8e", 0, 0.25, 0.1991], ["Si", "4b", 0, 0.25, 0.375]], "relaxed_in": "r²SCAN", "starting_structure": "a guess, made by putting other elements into another crystal's structure, and relaxing or resizing it with learned potentials"}, "values": {"sites": {"Li1": {"Vzz_1e21_V_per_m2": 0.03}, "Li2": {"Vzz_1e21_V_per_m2": -0.08, "asymmetry": 0.27, "isotope": "7Li", "quadrupole_coupling_size_MHz": 0.077, "highest_NQR_line_MHz": 0.039}, "Pt": {"Vzz_1e21_V_per_m2": 24.9, "asymmetry": 0.37, "Vzz_axis": "at right angles to c"}, "Si": {"Vzz_1e21_V_per_m2": 1.72, "asymmetry": 0.0}}}, "ground_state": {"method": "r²SCAN", "program": "dft", "energy_above_hull_meV_per_atom": 1, "magnetic_order": "none"}, "notes_on_the_results": {"notes": ["By Löwdin's projections in the DFT code, Pt's d orbitals hold 9.21 electrons, and dxy + dx²−y² − (dxz + dyz)/2 − dz² is −0.21, with z along the axis of Vzz. These counts move charge from anions to cations, so they compare only between sites with like neighbours, and to about 0.03 electron. A positive imbalance makes Vzz more positive, but uneven p orbitals, which aren't counted, often outweigh it.", "The gradient at Pt is what is left of large parts that cancel.", "At Li1, Li2 and Si, a coarser mesh of k-points may change the gradient by up to a quarter, or by 0.04 × 10²¹ V/m² where it is small.", "At Li1 the asymmetry comes out as 0.00, and 7Li's coupling and highest NQR line as 0.029 and 0.014 MHz. Only Vzz is given as a value, and it shows only that the gradient is near zero, since in a metal so small a one may be mostly the k-mesh's noise.", "The remaining notes are on the crystal's structure and ground state.", "Learned potentials relaxed some other structures of this formula and put them higher, and DFT didn't calculate them, so one may still be lower."]}, "run_times": {"this_property": ["r²SCAN single point with electric field gradients (12 atoms, 1,600 k-points): 1.9 min on 4 vCPUs (Intel Xeon).", "r²SCAN single point with electric field gradients on a coarser k-mesh as a check (12 atoms, 576 k-points): 11 s on 4 vCPUs (Intel Xeon).", "r²SCAN single point (12 atoms, 576 k-points): 30 s on 4 vCPUs (Intel Xeon).", "Together these used 10 vCPU-minutes."]}}